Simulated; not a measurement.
{"formula": "KAs", "space_group": "P2_12_12_1", "property": "piezoelectric response", "method": {"name": "r²SCAN+rVV10, from the Berry phases and stresses of strained cells, the Born charges and the vibrations at Γ, at 0 K, with the response to a field in r²SCAN", "program": "dft", "known_error": "In our tests of r²SCAN on three crystals like wurtzite, d₃₃ was 2 to 20% from the measured one, and a soft crystal's coefficients, or those whose electrons' and atoms' parts largely cancel, can be much further off."}, "notes": ["The coefficients are the independent ones of one domain, in Voigt's notation, with x along a and y in the plane of a and b. e is for a held strain, and d for a free crystal. Both change sign in the inverted crystal."], "caution": "Some of these results are doubtful; see the notes after them.", "values": {"largest_longitudinal_e_C_per_m2": 0.08, "largest_longitudinal_d_pC_per_N": null, "largest_shear_d_pC_per_N": 14.9, "size_of_hydrostatic_d_pC_per_N": 0.0, "largest_longitudinal_g_mV_m_per_N": null, "largest_thickness_coupling_k2_percent": 0.3, "largest_shear_thickness_coupling_k2_percent": 2.1, "largest_clamped_film_e31f_C_per_m2": 0.22, "largest_harvesting_figure_GPa": 0.56, "e_C_per_m2": {"e14": 0.08, "e25": 0.22, "e36": -0.07}, "d_pC_per_N": null, "elastic_constants_GPa": {"C11": 42.2, "C12": 12.3, "C13": 13.5, "C22": 31.6, "C23": 11.2, "C33": 35.6, "C44": 6.9, "C55": 15.4, "C66": 5.0}}, "structure": {"cell": {"a": 6.398, "b": 6.62, "c": 11.515}, "sites": [["K", "4a", 0.0962, 0.1072, 0.4172], ["K", "4a", 0.1714, 0.343, 0.7838], ["As", "4a", 0.0914, 0.5633, 0.5315], ["As", "4a", 0.1726, 0.1777, 0.1142]], "relaxed_in": "r²SCAN+rVV10", "starting_structure": "a measured one from the Crystallography Open Database"}, "ground_state": {"method": "r²SCAN+rVV10", "program": "dft", "energy_above_hull_meV_per_atom": 0, "magnetic_order": "none"}, "notes_on_the_results": {"notes": ["Strain coefficients, for a free crystal, as calculated but too unsure to count: d₁₄ = 10.8, d₂₅ = 14.0 and d₃₆ = −14.9 pC/N.", "The longitudinal e is largest in size along (x, y, z) = (0.58, 0.58, 0.58), at +0.08 C/m². Of that, +0.01 comes from the electrons with the atoms held, and +0.07 from the atoms' shifts, to which the vibration at 162 cm⁻¹ (57% K and 43% As, by kinetic energy) gives +0.05.", "A plate's most nearly longitudinal thickness vibration has a coupling k² of up to 0.3%, with the plate's normal along (x, y, z) = (0.53, 0.64, 0.56). Along it, the static permittivity with the cell held is 9.9, and the stiffness against stretching is 31 GPa. A shear thickness vibration's k² is up to 2.1%, with the normal along (x, y, z) = (0.61, 0.79, 0.00). Its motion is along (x, y, z) = (0.00, 0.00, 1.00), with an e of 0.14 C/m² in size and a stiffness at zero field of 10.1 GPa. The static permittivity along that normal is 10.5.", "In a film that its substrate holds in the plane, the transverse coefficient e₃₁,f, which is the charge on its faces for a stretch in the plane, is up to 0.22 C/m² in size, with the film's normal along (x, y, z) = (0.13, 0.98, 0.16). With that normal, e₃₁,f is −0.22 C/m² for a stretch along (x, y, z) = (−0.70, −0.02, 0.71), against +0.18 for one across that. Of the −0.22, −0.11 comes from the electrons with the atoms held, and −0.11 from the atoms' shifts, to which the vibration at 104 cm⁻¹ (55% K and 45% As, by kinetic energy) gives −0.08. The harvesting figure e₃₁,f²/ε is up to 0.56 GPa, with the normal along (x, y, z) = (0.10, 0.99, 0.13), where the film's relative permittivity is 9.4.", "The strain coefficients d are too unsure to count one by one, since together they would change by more than a quarter with C₁₁, C₂₂, … C₆₆ each 1 GPa stiffer and the vibrations stiffer by their likely error. Most of that change comes from the vibrations, the lowest of which is at 30 cm⁻¹. So stiffened, the largest longitudinal d would be 2.6 pC/N and a plate's largest voltage coefficient g would be 30.1 mV m/N. The largest shear coefficient is less sensitive, and is 14.9 pC/N in size, with the field along c. The crystal isn't polar, so an equal pressure on all sides gives no polarisation.", "Those oversensitive figures came out as follows: the largest longitudinal d 1.9 pC/N and a plate's largest g 21.4 mV m/N.", "The remaining notes are on the crystal's structure and ground state.", "At its size, the gap in r²SCAN+rVV10 is typically 20 to 40% too narrow, by our tests, and can be under half the real one."]}, "run_times": {"this_property": ["r²SCAN+rVV10 finite-difference Γ-point phonons with their ground state (16 atoms, 48 k-points): 2.5 min on 16 vCPUs (AMD EPYC).", "r²SCAN DFPT permittivity and Born charges with their ground state (16 atoms, 48 k-points, 224-point k-mesh for the density and further k-points of its own for the field's response): 1.9 min on 16 vCPUs (AMD EPYC).", "r²SCAN+rVV10 single point with Berry-phase polarisation, 7 runs (16 atoms, 196 k-points): 23 to 32 s each on 16 vCPUs (AMD EPYC), summing to 3.3 min.", "Together these used 2.1 vCPU-hours."]}}